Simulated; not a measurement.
{"film": "amorphous In–Ga–Zn oxide (In:Ga:Zn = 5:1:6)", "defect": "an oxygen vacancy", "method": "Plane-wave PAW DFT in VASP 6.6.1, with the potentials In_d, Ga_d_GW, Zn, O and H, at 450 eV, in a periodic amorphous cell of about 72 metal atoms, made self-consistent at the one k-point (¼, ¼, ¼). Each run begins with a rough one in PBEsol, which in a charged cell gives a BRMIX warning, as it starts from neutral atoms. Every run is a single point at a structure that r²SCAN relaxed in our DFT code, in a cell that a learned potential had quenched. A defect's structure is a minimum from a search about one site. It needn't be the lowest there, nor its charge the stable one. The cell has one defect for about 100 O, and a uniform background cancels any charge. Its O are matched to the perfect film's by the least movement, which also names any vacant site, and a distance from the defect is from the nearest of that site and its H. r²SCAN and LAK are meta-GGAs, and HSE06 is a screened hybrid. A shift is a core electron's binding energy, as XPS sees it, less its element's mean in the perfect cell. An initial-state shift has no hole, and is that of the depth of r²SCAN's 1s level, for the metals too. A shift with the hole comes from the cost in total energy of taking an electron from one atom's O 1s, In 3d, Ga 2p or Zn 2p shell and out of the cell, while the valence electrons relax, without spin, and the atoms and the other core electrons are held. That cost less the 1s level's depth is set against its mean over eight O, or two atoms of that metal, drawn at random from the perfect cell, and the difference is added to the initial-state shift. A defect's cell is aligned with the perfect one on the levels of the half of the atoms that lie furthest from the defect. The atoms described are any hydroxyl's O, the nearest metal to any H on metal and, where electrons are trapped, the nearby metal or pair of metals whose spheres gain most s electrons in r²SCAN. Beside an H, those must also match the metals that hold the electrons in our DFT code. If that leaves no O or no metal, the most changed one is added, which is that within 4 Å whose 1s level the defect moves most, up or down. In, Ga and Zn count as bonded to O within 2.65, 2.35 and 2.5 Å, and to H within 2.45, 2.2 and 2.25, and H to O within 1.3.", "film's_making": "The film is modelled by 7 cubic, periodic and stoichiometric cells of 162 atoms, with no surface and no hydrogen of their own. A learned potential cooled each from a melt, at 10 K/ps from 1,900 to 700 K, at no pressure. 1 more of this film's cells was dropped for beginning to crystallise. r²SCAN relaxed the cells to zero pressure, though a cube keeps a shear stress of about 1 GPa, and aged them: it put a vacancy (neutral, and +2) or a proton at each O, or a hydride beside each metal atom, relaxed, undid that and relaxed again, and kept any form that was over 0.04 eV lower with no O–O or metal–metal bond. A wider search can still find lower ones. A sputtered or ALD film isn't made so, and its structure may differ.", "known_errors": "An initial-state shift can have the wrong sign beside a defect: in our first 450 or so defects, r²SCAN's hole added 0.4 to 1.0 eV at a hydroxyl, and took 0.3 to 1.0 eV from a metal with trapped electrons, 0.2 ± 0.1 from a hydride's metal and 0.1 ± 0.2 from an O beside a vacancy. Beside a charged defect that was alone, with no free carriers, the shifts would be roughly 0.2 eV higher for each positive charge and lower for each negative one, which can be 100% of them, and that isn't added. The few drawn atoms leave the zero of the shifts with a hole unsure by about 0.04 eV, or 8% of a shift of 0.5 eV. In five defects' cells, a cutoff of 600 eV or four k-points moved r²SCAN's shifts by at most 0.01 eV, or 2% of their mean size. Between gases, such shifts were within about 5% of those of PySCF with all electrons, though each metal had only two or three gases. No larger cell was tried, and no second code has repeated a film.", "lab_check": "Against hydroxyls' measured O 1s shifts in eight crystalline hydroxides and oxyhydroxides, r²SCAN's were 14% (0.16 eV) off on average, mostly too small, which passes our bar of 25%. LAK's and HSE06's were 12% off. In amorphous InGaZnO₄, ZnGa₂O₄ and ZnAl₂O₄, seven separations of O 1s from a metal's line, less the same in that metal's own oxide, were 92% (0.23 eV) off in r²SCAN, which misses that bar, though the sources themselves scatter by 0.1 to 0.3 eV. The shifts of metal–metal bonds in GaSe and InSe had the right sign and were 33% too small, but are too few for a test. No shift at a vacancy or a hydride was checked.", "series": "XPS shifts: oxygen vacancies in amorphous In–Ga–Zn oxide (In:Ga:Zn = 5:1:6)", "cell": {"name": "cell 2, site 133", "atoms_with_no_defect": "In30 Ga6 Zn36 O90", "side_Å": 12.76, "film's_density_g/cm³": 6.14}, "charge": "+2", "metals_about_the_vacant_site_in_the_perfect_film": "In2Zn2", "atoms_within_4_Å_of_the_defect_or_described_below,_by_their_numbers_in_this_cell,_xyz_in_Å": "the vacant site: 0.00 0.00 0.00; O 148: -1.96 0.53 -0.45; Zn 62: -0.79 0.40 -2.07; In 0: 2.29 0.11 -0.74; O 151: -0.61 -1.72 1.60; Zn 52: -0.33 -2.48 -0.23; O 133: -0.64 -1.59 -1.87; In 8: -1.70 0.21 1.94; O 126: 1.90 1.96 0.15; O 135: 1.14 0.93 -2.39; O 149: 0.26 0.57 2.84; Zn 45: 1.20 -1.21 2.42; O 147: 2.66 -0.91 1.09; Zn 71: 0.95 2.64 -1.44; Ga 33: -2.20 2.36 -0.27; Zn 38: 1.34 2.10 2.08; O 83: -1.05 2.78 -1.61; O 107: 2.43 -1.69 -1.86; O 102: -1.90 2.47 1.58; Zn 37: -3.71 -0.42 -0.43; O 116: 1.23 -3.57 0.05; O 140: -3.41 -0.90 1.41; Zn 47: 0.86 -2.16 -3.04; Zn 43: 2.97 -2.66 0.04", "atoms": [{"line": "O 1s of atom 148", "is": "the most changed O within 4 Å", "neighbours_(and_how_many_O_each_metal_has)": "Ga at 1.86 Å (4 O), Zn at 1.99 Å (4 O), Zn at 2.00 Å (5 O), In at 2.42 Å (6 O)", "from_the_defect_Å": 2.08, "in_the_perfect_film": "Ga at 1.82 Å (4 O), Zn at 1.90 Å (4 O), Zn at 1.95 Å (5 O)", "moved_from_there_Å": 1.11, "initial-state_shift_in_r²SCAN_eV": 0.41, "of_which_the_change_from_the_perfect_film_eV": 0.91, "shift_with_the_hole_eV": {"r²SCAN": 0.55, "LAK": 0.55, "HSE06": 0.56}}, {"line": "Zn 2p of atom 62", "is": "the most changed metal within 4 Å", "neighbours": "O at 2.00, 2.00, 2.02, 2.05 and 2.44 Å; nearest metal Zn at 2.90 Å", "from_the_defect_Å": 2.25, "in_the_perfect_film": "O at 1.95, 2.03, 2.07, 2.10 and 2.30 Å; nearest metal Zn at 2.95 Å", "moved_from_there_Å": 0.2, "initial-state_shift_in_r²SCAN_eV": 0.37, "of_which_the_change_from_the_perfect_film_eV": 0.75, "shift_with_the_hole_eV": {"r²SCAN": 0.42, "LAK": 0.45, "HSE06": 0.42}}], "other_atoms_within_4_Å": {"columns": "the atom (and its neighbours), its distance from the defect in Å, its initial-state shift in r²SCAN, and the change in that from the perfect film, in eV", "rows": ["In 0 (5 O, was 6 O) 2.41 -0.10 0.50", "O 151 (InGaZn2) 2.42 0.43 0.43", "Zn 52 (4 O) 2.52 0.42 0.43", "O 133 (Zn4) 2.54 0.47 0.48", "In 8 (6 O, was 5 O) 2.59 0.58 0.39", "O 126 (In2Zn2) 2.74 0.01 0.25", "O 135 (In2Zn2) 2.80 0.31 0.48", "O 149 (InZn3) 2.90 0.69 0.20", "Zn 45 (4 O) 2.96 0.21 -0.03", "O 147 (In2Zn2) 3.02 0.24 0.20", "Zn 71 (4 O) 3.15 0.10 0.04", "Ga 33 (4 O) 3.24 0.23 0.22", "Zn 38 (4 O) 3.24 0.18 -0.04", "O 83 (InGaZn2) 3.38 0.12 0.10", "O 107 (In2Zn2) 3.50 0.37 0.21", "O 102 (In2GaZn) 3.50 0.60 -0.04", "Zn 37 (4 O) 3.75 -0.21 0.46", "O 116 (InZn3) 3.78 0.07 0.08", "O 140 (In2Zn) 3.80 -0.50 -0.04", "Zn 47 (4 O) 3.82 -0.17 0.00", "Zn 43 (5 O) 3.98 -0.07 -0.03"]}, "initial-state_shifts_in_r²SCAN_of_the_cell's_89_O": {"mean_change_from_the_perfect_film_of_the_12_within_4_Å_eV": 0.27, "greatest_eV": {"here": 0.84, "at_the_same_sites_in_the_perfect_film": 0.75}, "number_over_+0.8_eV": {"here": 1, "at_the_same_sites_in_the_perfect_film": 0}}, "rough_addition_to_the_shifts_beside_the_defect_if_it_were_alone,_with_no_background_or_free_carriers,_as_a_point_charge_in_the_film's_calculated_static_permittivity_eV": 0.39, "mean_seconds_for_one_hole_on_16_vCPUs,_with_the_last_two_starting_from_r²SCAN's_orbitals": {"the start in PBEsol": 204, "r²SCAN": 375, "LAK": 450, "HSE06": 2277}, "run_times": ["r²SCAN ground state, with core levels and field gradients, in VASP, 2 runs (161 to 162 atoms): 555 to 599 s each on 16 vCPUs (AMD EPYC).", "single points with a core hole in r²SCAN, then LAK, then HSE06, in VASP, 2 runs (161 atoms): 3,005 to 3,611 s each on 16 vCPUs (AMD EPYC, Intel Xeon).", "LAK ground state, with core levels and field gradients, in VASP (161 atoms): 1,034 s on 16 vCPUs (Intel Xeon).", "HSE06 ground state, with core levels and field gradients, in VASP (161 atoms): 3,089 s on 16 vCPUs (AMD EPYC)."]}